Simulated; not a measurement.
{"formula": "ZnSb", "space_group": "Pbca", "property": "the elastic constants, and the bulk, shear and Young's moduli, in a hybrid", "method": {"name": "small strains in a hybrid, starting from the crystal as relaxed in HSEsol", "program": "dft", "run_in": "HSEsol", "as_run": ["The DFT code strained the relaxed crystal in HSEsol. Its stresses are corrected for a coarse k-mesh by runs of r²SCAN."], "in_general": "The crystal is strained slightly along each independent direction, in the hybrid that relaxed it and its own magnetic order. Each cell's atoms are relaxed on a coarse k-mesh, and r²SCAN's change of stress on a fine one corrects for that, except in a magnetic or correlated insulator, or where a strain nearly closes r²SCAN's gap. The moduli are Hill's means at 0 K. The DFT code relaxes the crystal and each strained cell's atoms, and gives the stresses. Our own scripts combine them and fit the constants."}, "notes": ["The DFT code strained the relaxed crystal in HSEsol. Its stresses are corrected for a coarse k-mesh by runs of r²SCAN."], "values": {"bulk_modulus_in_GPa": 59, "shear_modulus_in_GPa": 37, "Young's_modulus_in_GPa": 91}, "structure": {"cell": {"a": 6.133, "b": 7.686, "c": 8.073}, "sites": [["Zn", "8c", 0.0401, 0.1071, 0.1283], ["Sb", "8c", 0.1422, 0.5825, 0.8913]], "relaxed_in": "HSEsol", "starting_structure": "a measured one from the Crystallography Open Database"}, "notes_on_the_results": {"notes": ["Elastic constants in GPa (atoms relaxed under strains of about 1%, x along a and y in the plane of a and b): C₁₁ = 108, C₁₂ = 35.1, C₁₃ = 34.7, C₂₂ = 117, C₂₃ = 32.3, C₃₃ = 106, C₄₄ = 23.5, C₅₅ = 49.7, C₆₆ = 39.7.", "A polycrystal, by Hill's mean: bulk modulus 59.5 GPa, shear modulus 36.7 GPa, Young's modulus 91.4 GPa, Poisson's ratio 0.24.", "Held at the hybrid's lattice and not its own, and with its atoms relaxed, r²SCAN gives a bulk modulus of 63.0 GPa and a shear modulus of 36.7 GPa."]}, "run_times": {"this_calculation": ["r²SCAN relaxation in a fixed cell for the elastic constants, 7 runs (16 atoms, 160 k-points): from 55 s (6 steps) to 86 s (5 steps) on 16 vCPUs (AMD EPYC), summing to 8.1 min.", "HSEsol relaxation in a fixed cell for the elastic constants, 6 runs (16 atoms, 16 k-points): from 3.9 min (5 steps) to 7.8 min (6 steps) on 16 vCPUs (AMD EPYC), summing to 34 min.", "r²SCAN single point for the elastic constants, 6 runs (16 atoms, 16 k-points): 10 to 13 s each on 4 vCPUs (AMD EPYC), summing to 69 s.", "r²SCAN single point for the elastic constants, 6 runs (16 atoms, 160 k-points): 10 to 15 s each on 16 vCPUs (AMD EPYC), summing to 75 s.", "Together these used 12 vCPU-hours."]}}